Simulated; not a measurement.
{"formula": "DyVO4", "space_group": "I4_1/amd", "property": "electric field gradients and quadrupole couplings", "method": {"name": "r²SCAN", "program": "our DFT code", "known_error": "In our tests on 74 crystals, 83 quadrupole couplings of various elements lay typically 10% from the measured ones, and within 25% four times in five, though small ones can be far off."}, "notes": ["The gradients are for atoms at rest. Vzz is the tensor's principal value of largest size. A coupling is the size of eQVzz/h, for the isotope's tabulated quadrupole moment Q (Stone, IAEA, INDC(NDS)-0833, 2021).", "Any hyperfine field from the 4f moments of Dy is left out.", "The remaining notes are on the crystal's structure and ground state.", "Dy is calculated as trivalent, with its 4f electrons held in the core, so their moment and levels are left out. Its PAW file is pslibrary's, regenerated with an added f projector that was set by agreement with VASP.", "The gap in r²SCAN is usually too narrow, but the 4f levels that are left out, above all Pr's and Tb's, can really lie inside a wide gap, and make the real one narrower still."], "caution": "The crystal's structure or ground state is in some doubt; see the notes after the results.", "values": {"sites": {"Dy": {"Vzz_1e21_V_per_m2": null}, "V": {"Vzz_1e21_V_per_m2": -4.14, "asymmetry": 0.0, "Vzz_axis": "along c", "isotope": "51V", "quadrupole_coupling_size_MHz": 5.21, "highest_NQR_line_MHz": 1.12}, "O": {"Vzz_1e21_V_per_m2": 1.93, "asymmetry": 0.71, "isotope": "17O", "quadrupole_coupling_size_MHz": 1.2, "highest_NQR_line_MHz": 0.332}}}, "structure": {"origin_choice": 2, "cell": {"a": 7.122, "c": 6.269}, "sites": [["Dy", "4a", 0, 0.75, 0.125], ["V", "4b", 0, 0.25, 0.375], ["O", "16h", 0, 0.066, 0.2008]], "relaxed_in": "r²SCAN", "starting_structure": "a measured one from the Crystallography Open Database"}, "ground_state": {"method": "r²SCAN", "program": "our DFT code", "energy_above_hull_meV_per_atom": 0, "magnetic_order_without_4f_moments": "none"}, "notes_on_the_results": {"notes": ["In 10²¹ V/m², Vzz comes out as +8.38 (asymmetry 0.00) at Dy. That isn't given as a value, since the 4f electrons are frozen as a round shell, which leaves out their own gradient.", "By Löwdin's projections, V's d orbitals hold 3.27 electrons, and dxy + dx²−y² − (dxz + dyz)/2 − dz² is −0.01, with z along the axis of Vzz. These counts move charge from anions to cations, so they compare only between sites with like neighbours, and to about 0.03 electron. A positive imbalance makes Vzz more positive, but uneven p orbitals, which aren't counted, often outweigh it.", "The remaining notes are on the crystal's structure and ground state.", "Learned potentials relaxed some other structures of this formula and put them higher, and DFT didn't calculate them, so one may still be lower."]}, "run_times": {"this_property": ["Our DFT code, r²SCAN single point with electric field gradients (12 atoms, 256 k-points): 9 s on 4 vCPUs (AMD EPYC).", "Our DFT code, r²SCAN single point (12 atoms, 256 k-points): 11 s on 4 vCPUs (AMD EPYC).", "Together these used 80 vCPU-seconds."]}}